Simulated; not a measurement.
{"formula": "Na4Ra3Sb4", "space_group": "Immm", "property": "spin–orbit splittings at the band edges", "method": {"name": "r²SCAN with spin–orbit coupling", "program": "dft", "known_error": "In our tests on 11 semiconductors with no atom heavier than tellurium, r²SCAN's split-off energies were typically 5% under the measured ones (in Carrier and Wei, arXiv:cond-mat/0403409), while its gaps are usually too narrow, and its spin splittings have had only one test against measurement (Sakano et al., arXiv:1205.3005)."}, "notes": ["The bands, and so the gap, were made self-consistent with spin–orbit coupling, with no atom moved.", "The crystal has an inversion, which with time reversal keeps every level twofold, so no band's spins are split.", "The ground state's gap with the coupling is from another run, whose band edges were sought in another way.", "Coordinates of k are in the reciprocal axes of the conventional cell.", "The remaining notes are on the crystal's structure and ground state.", "Nearly all the compounds of Ra from which the hull is built are copies of like elements' compounds, so a missing competing phase is likelier than usual."], "caution": "The crystal's structure or ground state is in some doubt; see the notes after the results.", "structure": {"cell": {"a": 5.29, "b": 8.16, "c": 17.421}, "sites": [["Na", "8l", 0, 0.3022, 0.3246], ["Ra", "2a", 0, 0, 0], ["Ra", "4j", 0.5, 0, 0.3706], ["Sb", "4h", 0, 0.1764, 0.5], ["Sb", "4i", 0, 0, 0.2106]], "relaxed_in": "r²SCAN+rVV10", "starting_structure": "a guess, made by putting other elements into another crystal's structure, with its cell estimated from like compounds, by learned potentials and a fit to DFT's volumes"}, "values": {"r²SCAN_gap_without_the_coupling_eV": 0.09, "r²SCAN_gap_with_the_coupling_eV": 0.07, "valence_top_at": "zone-boundary point k = (0, 0, 1)", "conduction_bottom_at": "near k = (0, 0.49, 0)", "valence_spin_splitting_meV": 0, "valence_spin_splitting_coefficient_α_eV_Å": 0, "conduction_spin_splitting_meV": 0, "conduction_spin_splitting_coefficient_α_eV_Å": 0}, "ground_state": {"method": "r²SCAN+rVV10", "program": "dft", "energy_above_hull_meV_per_atom": 0, "magnetic_order": "none"}, "notes_on_the_results": {"notes": ["Without the coupling, neither edge is a threefold level that lies clear of the other bands, so no split-off energy is given.", "The remaining notes are on the crystal's structure and ground state.", "In r²SCAN+rVV10, a gap as narrow as this crystal's is often half the real one, or less."]}, "run_times": {"this_property": ["r²SCAN single point, 2 runs (11 atoms): 18 s (24 k-points) and 34 s (120 k-points) on 4 vCPUs (Intel Xeon).", "r²SCAN single point with band energies (11 atoms, 60 k-points, bands at 78 k-points): 27 s on 16 vCPUs (Intel Xeon).", "r²SCAN single point with band energies, 2 runs (11 atoms, 60 k-points): 29 s (bands at 11 k-points) and 32 s (bands at 12 k-points) on 4 vCPUs (Intel Xeon).", "r²SCAN+SOC single point with band energies (11 atoms, 48 k-points, with a search for the band edges over many further k-points): 8.0 min on 16 vCPUs (Intel Xeon).", "Together these used 2.4 vCPU-hours."]}}